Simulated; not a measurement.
{"formula": "CuGeIrS4", "space_group": "Imma", "property": "band gap", "method": {"name": "HSE06, without phonons or spin–orbit coupling, but for the values that name the coupling", "program": "dft", "known_error": "In our tests on nine compounds of Pd, Pt or Ir without moments, none an oxide, fluoride or chloride, HSE06 missed the measured gap by 0.3 eV on average, either way."}, "notes": ["In our tests on eight semiconductors of Ru or Ir, HSE06's gaps were 0.3 eV wider than measured on average, and r²SCAN's were the nearer in six.", "HSE06's band edges were sought on its k-mesh, at points where the ground state's bands lie at or near their edges, and where its own levels pointed to a narrower gap. So a place that symmetry doesn't fix is usually taken from those bands, and is only rough.", "The change that spin–orbit coupling makes to the gap is from HSE06 made self-consistent with it.", "Coordinates of k are in the reciprocal axes of the conventional cell."], "structure": {"cell": {"a": 6.984, "b": 7.114, "c": 9.802}, "sites": [["Cu", "4e", 0, 0.25, 0.6214], ["Ge", "4c", 0.25, 0.25, 0.25], ["Ir", "4a", 0, 0, 0], ["S", "8h", 0, 0.0109, 0.2407], ["S", "8i", 0.2246, 0.25, 0.0076]], "relaxed_in": "r²SCAN", "starting_structure": "a guess, made by putting other elements into another crystal's structure, and relaxing or resizing it with learned potentials"}, "values": {"band_gap_eV": 1.36, "gap_type": "indirect", "valence_top_at": "near k = (0, 0, 0.29)", "conduction_bottom_at": "Γ", "least_direct_gap_eV": 1.42, "least_direct_gap_at": "Γ", "band_gap_with_spin_orbit_eV": 1.38, "least_direct_gap_with_spin_orbit_eV": 1.43}, "ground_state": {"method": "r²SCAN", "program": "dft", "energy_above_hull_meV_per_atom": 0, "band_gap_eV": 0.76, "band_gap_with_spin_orbit_eV": 0.78, "magnetic_order": "none"}, "notes_on_the_results": {"notes": ["At their nearest, the two edges' k-points lie 0.19 Å⁻¹ apart."]}, "run_times": {"this_property": ["HSE06 single point with band energies, 2 runs (14 atoms): 15 s (16 k-points, bands at 1 k-point) and 38 s (4×4×4 k-mesh, bands at 2 k-points) on 16 vCPUs (AMD EPYC).", "HSE06+SOC single point with band energies (14 atoms, 16 k-points, bands at 1 k-point): 91 s on 16 vCPUs (AMD EPYC).", "Together these used 38 vCPU-minutes."]}}